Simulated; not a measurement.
{"formula": "MnNiIrAl", "space_group": "F-43m", "property": "magnetic ground state among collinear orders", "method": {"name": "r²SCAN", "program": "dft", "known_error": "On metals of V to Ni other than oxides and halides in our tests, it told rightly whether a magnet has a net moment or is an antiferromagnet in 82 of 96, made strong magnets' net moments 14% too large on average, and gave moments to 13 of 22 that have no magnetic order. Its competing phases and elements may have used any of our builds. Put on one zero, their energies agreed within 0.13 meV per atom in nine of ten, but about one magnetic run in fifty ended in another state."}, "notes": ["The moments are spins alone, and a site's is that within a sphere whose radius is about 0.4 of its atom's shortest bond.", "The values with spin–orbit coupling rest on a further run, with no atom moved and the spins started along c. All the others leave it out.", "The polarisation is averaged over about 0.1 eV.", "Moments that are too large can reverse the polarisation's sign, as they do in iron.", "In our tests r²SCAN made most magnetic metals' net moments too large, a few by over half. A weak moment can be several times too large, and even a large one may not be real."], "caution": "Some of these results are doubtful; see the notes after them.", "values": {"magnetic_order": "ferromagnetic", "kind_of_order_is_decided_in_this_method": true, "net_moment_μB_per_formula_unit": 4.99, "magnetisation_T": 1.11, "site_moments_μB": {"Mn": 3.71, "Ni": 0.88, "Ir": 0.43}, "spin_polarisation_at_fermi_level_percent": 56, "with_spin_orbit": {"sizes_of_spin_moments_μB": {"Mn": 3.7, "Ni": 0.88, "Ir": 0.42}, "net_spin_moment_μB_per_formula_unit": 4.96}, "without_it_on_the_same_k_points": {"sizes_of_spin_moments_μB": {"Mn": 3.71, "Ni": 0.88, "Ir": 0.43}, "net_spin_moment_μB_per_formula_unit": 4.98}, "list_of_orders": [{"order": "parallel spins", "energy_meV_per_magnetic_atom": 0}, {"order": "spins opposed in 2/3 of the Mn–Mn pairs at 4.20 Å and none at 5.94 Å", "energy_meV_per_magnetic_atom": 60}, {"order": "spins opposed in 1/3 of the Mn–Mn pairs at 4.20 Å and 1/3 at 5.94 Å", "energy_meV_per_magnetic_atom": 69}, {"order": "spins opposed in 2/3 of the Mn–Mn pairs at 4.20 Å and 1/3 at 5.94 Å", "energy_meV_per_magnetic_atom": 74}]}, "structure": {"cell": {"a": 5.936}, "sites": [["Mn", "4a", 0, 0, 0], ["Ni", "4c", 0.25, 0.25, 0.25], ["Ir", "4d", 0.75, 0.75, 0.75], ["Al", "4b", 0.5, 0.5, 0.5]], "relaxed_in": "r²SCAN", "starting_structure": "a calculated one from the Alexandria database"}, "ground_state": {"method": "r²SCAN", "program": "dft", "energy_above_hull_meV_per_atom": 12}, "notes_on_the_results": {"notes": ["By their coarse meshes of k-points, the list's energies can be several meV off.", "This is the lowest state found from six collinear starts. The list's distances and energies, per Mn or Ni atom, are from rougher runs with fewer k-points, on the structure relaxed from parallel spins. One opposed order ends in a cell of another shape, which differs from this one by a strain of up to 10%, and lies 21 meV per Mn or Ni atom above this state. That isn't a coupling of the spins. The list leaves out further states, from +83 up.", "The minority spin has a gap of 0.20 eV, with the Fermi level within 0.05 eV of its upper edge."]}}